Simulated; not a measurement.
{"title": "Selective deposition: a molecule's loss from a full layer of HexSH [hexanethiol] on bare Mo(110), by heat", "notation": "A star marks what is bound to the surface. Where an atom or a bond is called the face's, it may be the layer's.", "scope": "Only a few sorts of loss were searched, and “the by-product” is whatever leaves the layer. The molecule's going back as it came isn't among them. What a scission leaves on the metal wasn't followed further. No other isomer of what leaves was searched.", "series": [{"series": "Selective deposition: a molecule's loss from a layer of HexSH [hexanethiol] on each surface, by heat", "what_changes": "the surface"}, {"series": "Selective deposition: a molecule's loss from a layer of each inhibitor on bare Mo(110), by heat", "what_changes": "the inhibitor"}], "method": {"slab": "The slab was cut from the bulk crystal, with 4 atomic layers. The lowest 2 are held at the bulk's places. Its pattern was then repeated in a wider cell. It carries a layer of C₆H₁₃S from HexSH, held by S–Mo bonds (HexSH → C₆H₁₃S* + ½ H₂), with 9 in the cell, or 5.9 per nm². Learned potentials proposed that packing, and it's full by our own criterion. For each sort of loss up to three molecules were tried, from the half that the potential finds better held (or the nearest pairs, for a disulfide), and the easiest is given. A weaker one may go sooner, and the last ones later. For this record DFT relaxed all but the 44 held atoms of the slab's 268 (Mo₈₈C₅₄H₁₁₇S₉), in a periodic cell of 12.96 by 13.34 Å at 117° (1.54 nm²) that is 32.5 Å high.", "dft": "Plane-wave PAW DFT, with a cutoff of 510 eV (around which the plane waves fade out), a 2×2 mesh of k-points shifted from Γ by 0.5 and 0.5 of a step, Gaussian smearing of 0.2 eV and a dipole correction. Each gas is one molecule in a box, at the same cutoff. Structures were converged on r²SCAN+rVV10's own forces, to 0.03 eV/Å unless a doubt says otherwise, by our optimiser, in which a learned potential only chooses the next point. Each energy is then a single point with a search for lower electronic states, magnetic ones included. The values in optB88-vdW, rev-vdW-DF2 and RPBE are such single points on r²SCAN+rVV10's structures, and not those methods' own minima or saddles. RPBE has no dispersion term, so can put a state that dispersion binds, as it does a large adsorbed molecule, far too high.", "search_for_reactions": "The sorts of reaction were chosen by rule, from the molecule's groups and the face's sites. Each was searched with the potential PET-MAD (PET-MAD-S 1.6, learned from r²SCAN without spin), with D3(BJ) added, from many conformers at a few sites of each kind, by climbing from half-made bonds and by driving them. DFT followed the likeliest paths of the likeliest sorts, going by their tops and by how firmly their products are held. A product is its own path's, where one was joined, and a lower one may lie at another site. A saddle has a negative curvature in DFT, and was followed down on both sides. No barrier was searched for between the layer and a path's own start. A lower path, or another reaction altogether, may exist.", "warnings": "The optimiser's points go through the program's interface for dynamics, which can warn of a trajectory's energy whenever the search jumps to an unrelated structure. A real change of electronic state at a given structure shows against its single point, and is then listed as a doubt.", "states": "All of these are r²SCAN+rVV10's, unless a key names another method. An atom's number is its place in the cell, and a bonded neighbour is any atom within about 1.3 times the sum of the covalent radii, which at a saddle can be a mere contact. Energies count from the surface before the step, with any arriving gas far away. An imaginary wavenumber is from DFT's curvature along a direction that the optimiser's model gave, so its size is a lower limit. Atoms' moments are Hirshfeld's. The dipole is the whole cell's, and is positive where its positive end is on top. Positions are those of the molecule and the atoms that hold it, with the vacuum along +z."}, "known_errors": ["This method's transition states missed our check against measurements: r²SCAN+rVV10 put 18 of 19, mostly of small molecules on silicon and metals, lower against the gas than experiments do, and was off by 0.38 eV on average (76% of their mean size, or 3.7 decades in a rate at 250 °C), and rev-vdW-DF2 by 0.30 eV (59%). A second check judged r²SCAN+rVV10's mean errors by pass marks that we fixed beforehand. Its measurements are mostly of small molecules, and its desorptions mostly of weakly bound ones, near 200 K. The 55 free-energy barriers to desorption from metals were 22% off, mostly too high, which passes, but is no better than guessing one value for all (rev-vdW-DF2 was 30% off, mostly too low, and misses). Without Au and Ag r²SCAN+rVV10's error is 32%, which would miss. The 31 on bare oxides and graphite were 18% off, which passes (rev-vdW-DF2 was 29% off, and misses). The 20 prefactors of desorption were 1.5 decades off, mostly too high, which only just passes, but is no better than guessing one value for all. The 16 free-energy barriers to a first reaction on metals were 26% off, mostly too low, which misses (rev-vdW-DF2 was 26% off, mostly too low, and misses). The 14 free-energy barriers to a layer's decomposition on metals were 51% off, mostly too high, which misses, and is no better than guessing one value for all (rev-vdW-DF2 was 50% off, and misses). The worst was four times too high, in a perfect layer that left its fragments no free site, and 3 more layers gave no value. The 10 chances that a precursor reacts at a collision were 4.2 decades off, too high in 8, which misses, and is no better than guessing one value for all (rev-vdW-DF2 was 4.0 decades off, too high in 8, and misses). About half of those references are our estimates from the dose that saturates a face, whereas the calculation is for its best site. The 12 chances that H₂ or CH₄ reacts at a collision with a metal were 1.6 decades off, too high in 12, which passes (rev-vdW-DF2 was 1.0 decades off, too high in 10, and passes). The 43 full layers' densities were 27% off, which misses. On metals the outcome was right for 42 of 43 molecules that react on heating, and 18 of 27 that leave whole, which misses. Another 5 of its slowest cases hadn't ended. No rate was checked for a precursor of Mo, Ru or Hf, on a native oxide, or for any precursor on a layer.", "Outside the rates, energies are electronic ones, extrapolated to no smearing, with no zero-point, thermal or entropy terms and no spin–orbit coupling. They hold for this slab and coverage, and the slab's size wasn't varied for this case.", "The layer is one small, perfect patch, and its neighbours' rearranging adds noise to every energy. A molecule beside a gap, a step or an earlier loss may go much sooner. One that has made further bonds to the face or to its neighbours, which this layer leaves out, may go much later.", "These are calculated steps on ideal slabs, and no forecast of whether or where a film grows, even where the methods agree. A rule that we built on such steps called 22 of 50 published cases of selective deposition rightly (44%), where always saying “no selectivity” gets 25."], "doubts": ["Some of these results are doubtful; see the notes after them."], "reactions": [{"sort": "S–C scission", "equation": "C₆H₁₃S* → C₆H₁₃* + S*", "reacting_bonds": {"where_the_path's_search_began": "with the C brought to a Mo atom bonded to ten Mo and two S, for the third molecule that was tried", "bonds_to_break": ["S95–C94"], "pairs_that_the_search_drew_together": ["C94–Mo87"]}, "outcome": "Two saddles were found on the path.", "values": [{"quantity": "energy of the highest saddle, from the surface before it", "eV": {"r²SCAN+rVV10": 0.72, "optB88-vdW": 0.67, "rev-vdW-DF2": 0.68, "RPBE": 0.96}, "agreement": "The slab's 3 methods with dispersion agree on the sign, and span 0.05 eV, or 7% of r²SCAN+rVV10's value. RPBE, without dispersion, has the same sign as r²SCAN+rVV10."}, {"quantity": "reaction energy with all the products on the surface, from the surface before it", "eV": {"r²SCAN+rVV10": 0.16, "optB88-vdW": 0.18, "rev-vdW-DF2": 0.11, "RPBE": 0.48}, "agreement": "The slab's 3 methods with dispersion agree on the sign, and span 0.07 eV, or 44% of r²SCAN+rVV10's value. RPBE, without dispersion, has the same sign as r²SCAN+rVV10."}], "states": [{"state": "the path's start", "is": "a minimum", "energy_eV": 0.0, "lengths_Å": {"S95–C94": 1.87, "C94–Mo87": 3.62}}, {"state": "saddle 1", "is": "a saddle", "energy_eV": 0.57, "lengths_Å": {"S95–C94": 2.54, "C94–Mo87": 3.87}, "imaginary_wavenumber_per_cm": 141, "bonded_neighbours_Å": {"Mo87": "S95 2.61, S215 3.04, 10 Mo at 2.73 to 3.18", "C94": "H107 1.08, H108 1.08, C93 1.48", "S95": "Mo82 2.38, Mo86 2.42, Mo87 2.61, Mo81 2.88"}, "bader_charges_e": {"Mo87": 0.27, "C94": -0.07, "S95": -0.87}, "moments_muB": {"cell": 0.66, "Mo87": 0.01, "C94": 0.51, "S95": 0.03}, "work_function_eV": 2.75, "dipole_e_Å": 1.77}, {"state": "intermediate 1", "is": "a minimum", "energy_eV": 0.55, "lengths_Å": {"S95–C94": 2.86, "C94–Mo87": 3.93}}, {"state": "saddle 2", "is": "a saddle", "energy_eV": 0.72, "lengths_Å": {"S95–C94": 2.99, "C94–Mo87": 3.1}, "imaginary_wavenumber_per_cm": 140, "bonded_neighbours_Å": {"Mo87": "10 Mo at 2.67 to 3.25, S95 2.77", "C94": "H108 1.08, H107 1.09, C93 1.49", "S95": "Mo86 2.37, Mo82 2.40, Mo81 2.59, Mo87 2.77"}, "bader_charges_e": {"Mo87": 0.25, "C94": -0.15, "S95": -0.91}, "moments_muB": {"cell": 0.66, "Mo87": -0.05, "C94": 0.45, "S95": 0.02}, "work_function_eV": 2.8, "dipole_e_Å": 1.73, "other_bonds_since_the_reactants": "Mo81–S95 formed"}, {"state": "the path's end", "is": "a minimum", "energy_eV": 0.16, "lengths_Å": {"S95–C94": 3.15, "C94–Mo87": 2.33}, "bonded_neighbours_Å": {"Mo87": "C94 2.33, 10 Mo at 2.66 to 3.22, S95 2.77", "C94": "H107 1.10, H108 1.12, C93 1.54, Mo87 2.33, Mo67 2.63", "S95": "Mo82 2.40, Mo86 2.40, Mo81 2.57, Mo87 2.77"}, "bader_charges_e": {"Mo87": 0.41, "C94": -0.38, "S95": -0.92}, "work_function_eV": 2.81, "dipole_e_Å": 1.72, "other_bonds_since_the_reactants": "Mo67–C94 and Mo81–S95 formed, and Mo87–S215 parted"}], "positions_Å": {"saddle 2": "Mo81 9.54 12.37 12.72; Mo82 9.18 9.68 12.57; Mo86 6.80 11.91 12.58; Mo87 6.56 9.20 12.79; C93 6.67 9.02 16.68; C94 7.47 8.33 15.63; S95 8.10 10.93 14.31; H107 8.53 8.56 15.57; H108 7.25 7.28 15.45", "the path's end": "Mo67 6.03 6.58 12.79; Mo81 9.56 12.36 12.73; Mo82 9.22 9.69 12.54; Mo86 6.80 11.90 12.58; Mo87 6.61 9.18 12.79; C93 6.36 8.73 15.97; C94 7.01 8.01 14.77; S95 8.15 10.91 14.31; H107 8.09 8.10 14.88; H108 6.86 6.91 14.89"}}, {"sort": "loss of an alkene", "equation": "C₆H₁₃S* → C₆H₁₂ + SH*", "reacting_bonds": {"where_the_product's_search_began": "with a hydrogen going to an S atom bonded to one C and three Mo, for the first molecule that was tried", "bonds_to_form": ["H206–S195"], "bonds_to_break": ["S195–C194", "C193–H206"]}, "outcome": "No path for this step was found, so the barrier is unknown. The search ended thus: “What stays took another site.”", "doubts": ["Some of these results are doubtful; see the notes after them."], "notes_on_the_results": {"doubts": ["The surface after the step isn't the equation's product, since H206–S195 parted again as it relaxed."]}}], "rates": {"about": "Rates are by transition-state theory, from each named method's energies on r²SCAN+rVV10's structures, with a value for each temperature. The spread is the range of the methods' logarithms. rev-vdW-DF2 and optB88-vdW are close kin, so their agreement shows little. Gases are ideal, with their translation, rigid rotation, symmetry number and spin. Estimated vibrations come from a rule of ours, which turns a gas's rigid motions into soft vibrations and is fitted to calculated ones, so their prefactors are only typical ones. On 919 calculated states, most of them outside that fit, it misses the free energy's thermal part by 12% on average (about 13-fold in a rate at 280 °C), and by far more with bulky ligands, so it's shifted to match a like calculated state where there is one. Every site is taken to cover 0.2 nm², to match the calculated one, to ignore its neighbours and to trap each molecule that strikes it while it's empty. Desorption follows from that by detailed balance. “At once” marks a constant over kT/h, about 10¹³ s⁻¹, where this theory fails and no spread is given. A reaction's rate is how fast an unreacted site is converted for good, if that were its only reaction. A product can fall back until its by-product leaves, or until a further step uses it up, which is assumed to take a second. Only the time that a site spends unreacted is counted, so a rate can exceed that step's. A layer's group that leaves as a molecule counts as lost only once it's in the gas. Tunnelling, other conformers and a weakly bound molecule's free gliding are left out, so the spread isn't the whole error. These are single steps on an ideal face, and not rates of growth.", "celsius": [150, 250, 350, 450], "reactions": [{"equation": "C₆H₁₃S* → C₆H₁₃* + S*", "note": "By r²SCAN+rVV10 at 150 °C its product mostly falls back, so its rate rests on the assumed further step, and would be higher if that is quicker, as when its parts move apart on the metal or one of them desorbs.", "vibrations": "estimated", "over_its_transition_state": {"log10_prefactor_per_second_at_250_C": 13.5, "arrhenius_activation_energy_eV_at_250_C": {"r²SCAN+rVV10": 0.77, "rev-vdW-DF2": 0.73, "optB88-vdW": 0.71}, "log10_rate_constant_per_second": {"r²SCAN+rVV10": [4.3, 6.1, 7.3, 8.1], "rev-vdW-DF2": [4.8, 6.5, 7.6, 8.4], "optB88-vdW": [5.0, 6.6, 7.7, 8.5], "spread": [0.7, 0.5, 0.4, 0.4]}}, "log10_reverse_rate_constant_per_second": {"r²SCAN+rVV10": [6.2, 7.6, 8.5, 9.2], "rev-vdW-DF2": [6.1, 7.5, 8.5, 9.2], "optB88-vdW": [7.1, 8.3, 9.2, 9.8], "spread": [1.0, 0.8, 0.7, 0.6]}, "log10_rate_of_first_reaching_its_product_per_site_per_second": {"r²SCAN+rVV10": [4.3, 6.1, 7.3, 8.1], "rev-vdW-DF2": [4.8, 6.5, 7.6, 8.4], "optB88-vdW": [5.0, 6.6, 7.7, 8.5], "spread": [0.7, 0.5, 0.4, 0.4]}, "log10_rate_per_site_per_second_if_it_were_the_only_reaction": {"r²SCAN+rVV10": [-1.9, -1.5, -1.3, -1.1], "rev-vdW-DF2": [-1.3, -1.0, -0.9, -0.7], "optB88-vdW": [-2.1, -1.7, -1.5, -1.3], "spread": [0.8, 0.7, 0.6, 0.6]}}, {"equation": "C₆H₁₃S* → C₆H₁₂ + SH*", "note": "No path was found, so it has no rate."}]}, "notes_on_the_results": {"doubts": ["The layer is crowded, in that its weakest molecule gains 0.6 eV less than a lone one in r²SCAN+rVV10. Any one molecule's loss can relieve that, so a fast loss may only thin the layer.", "In C₆H₁₃S* → C₆H₁₃* + S* nothing was followed to the gas. Its products lie where the path ended, which may be far above their lowest places. So the molecule may decompose nearly as fast as it crosses that top."]}, "run_times": ["r²SCAN+rVV10 relaxation, with the learned potential PET-MAD choosing the steps, 5 runs (250 to 268 atoms): 838 to 2,446 s each on 16 vCPUs (Intel Xeon).", "r²SCAN+rVV10 single point, with a search for lower electronic states, 9 runs (250 to 268 atoms): 1,262 to 3,287 s each on 16 vCPUs (AMD EPYC, Intel Xeon).", "search for the step's paths with the learned potential PET-MAD and D3(BJ), 2 runs (268 atoms): 7,186 to 7,651 s each on 32 vCPUs (AMD EPYC, Intel Xeon).", "r²SCAN+rVV10 search for saddles and their ends in the DFT code, with the learned potential PET-MAD choosing the steps, 2 runs (268 atoms): 4,822 to 11,237 s each on 16 vCPUs (AMD EPYC, Intel Xeon).", "r²SCAN+rVV10 search for saddles and their ends in the DFT code, with the learned potential PET-MAD choosing the steps (268 atoms): 9,720 s on 32 vCPUs (AMD EPYC).", "r²SCAN+rVV10 single point, with a search for lower electronic states, 5 runs (268 atoms): 425 to 1,966 s each on 32 vCPUs (AMD EPYC, Intel Xeon).", "rev-vdW-DF2 single point, with a search for lower electronic states, 3 runs (250 to 268 atoms): 1,170 to 2,695 s each on 16 vCPUs (Intel Xeon).", "optB88-vdW single point, with a search for lower electronic states, 3 runs (250 to 268 atoms): 855 to 2,921 s each on 16 vCPUs (AMD EPYC, Intel Xeon).", "RPBE single point, with a search for lower electronic states, 3 runs (250 to 268 atoms): 1,551 to 2,948 s each on 16 vCPUs (Intel Xeon).", "rev-vdW-DF2 single points on 3 structures in the DFT code, with a search for lower electronic states (268 atoms): 1,560 s on 32 vCPUs (Intel Xeon).", "optB88-vdW single points on 3 structures in the DFT code, with a search for lower electronic states (268 atoms): 1,299 s on 32 vCPUs (AMD EPYC).", "RPBE single points on 3 structures in the DFT code, with a search for lower electronic states (268 atoms): 5,214 s on 32 vCPUs (Intel Xeon).", "search for the lowest product with the learned potential PET-MAD and D3(BJ) (268 atoms): 795 s on 32 vCPUs (AMD EPYC).", "r²SCAN+rVV10 relaxation of a molecule in the DFT code, with the learned potential PET-MAD choosing the steps (18 atoms): 33 s on 8 vCPUs (AMD EPYC).", "r²SCAN+rVV10 single point of a molecule in the DFT code, with a search for lower electronic states (18 atoms): 49 s on 8 vCPUs (AMD EPYC).", "r²SCAN+rVV10 search near a path's top in the DFT code, with the learned potential PET-MAD choosing the steps (268 atoms): 3,205 s on 16 vCPUs (Intel Xeon).", "rev-vdW-DF2 single point of a molecule in the DFT code, with a search for lower electronic states (18 atoms): 22 s on 8 vCPUs (AMD EPYC).", "optB88-vdW single point of a molecule in the DFT code, with a search for lower electronic states (18 atoms): 22 s on 8 vCPUs (AMD EPYC).", "RPBE single point of a molecule in the DFT code, with a search for lower electronic states (18 atoms): 11 s on 8 vCPUs (AMD EPYC)."]}